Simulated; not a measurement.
{"material": "amorphous Si₆₃H₁₉N₁₈ at 2.310 g/cm³", "nominal_atomic_percent": {"H": 19.0, "N": 18.0, "Si": 63.0}, "how_its_cells_were_made": "Learned potentials (NEPs) cooled 6 melts of about 114 atoms (starting temperature 3000 to 3400 K) at 6.6 to 27 K/ps, at the stated density. Of several coolings of each, the amorphous one of lowest energy was annealed by the learned potential PET-MAD. The amorphous ones were 6 from NEP89. VASP, in r²SCAN+rVV10 without spin, then relaxed each glass's atoms at 0 K. Springs hindered gas molecules from forming while it was hot. The density is an input. So fast a quench leaves far more dangling bonds than a real film has, and the composition may really crystallise or unmix.", "cell": "Number 6 of 6. One cell's values scatter about the glass's.", "atoms_in_the_cell": {"H": 21, "N": 21, "Si": 71}, "structure": {"method": "A learned potential's quench, last relaxed in r²SCAN+rVV10 by our DFT code.", "cubic_cell_side_angstrom": 11.841, "positions_angstrom": {"H": [[9.36, 7.57, 3.02], [10.02, 2.09, 6.12], [7.85, 1.35, 4.6], [6.84, 5.69, 10.77], [2.09, 11.34, 8.53], [0.44, 0.89, 6.29], [2.23, 8.54, 2.09], [3.27, 4.24, 8.95], [6.68, 11.15, 4.35], [6.56, 7.49, 6.38], [6.25, 10.96, 7.61], [7.53, 2.33, 1.91], [0.46, 7.23, 2.54], [7.77, 9.01, 6.65], [3.06, 6.73, 3.41], [2.79, 2.15, 7.01], [7.78, 0.92, 8.74], [3.01, 9.45, 11.83], [9.62, 10.27, 6.03], [8.65, 0.51, 6.75], [9.75, 7.32, 5.69]], "N": [[3.89, 4.52, 4.51], [6.46, 3.7, 3.77], [1.36, 4.83, 3.21], [10.45, 5.74, 3.67], [9.17, 3.42, 4.06], [7.46, 2.91, 6.3], [4.92, 2.07, 5.45], [11.84, 2.62, 4.43], [1.46, 2.0, 2.23], [8.36, 4.74, 1.7], [10.39, 4.67, 6.12], [4.47, 11.17, 9.51], [7.89, 5.59, 5.15], [3.88, 11.65, 6.75], [4.18, 2.51, 2.74], [11.06, 3.75, 1.95], [0.54, 7.25, 8.99], [3.84, 4.98, 1.65], [2.43, 1.23, 4.63], [5.15, 4.28, 7.12], [5.59, 1.63, 8.13]], "Si": [[0.92, 7.3, 5.68], [3.67, 10.02, 6.06], [11.73, 10.7, 1.41], [8.65, 8.86, 3.15], [9.68, 2.94, 8.88], [6.32, 8.89, 11.23], [9.72, 4.45, 2.75], [5.07, 11.78, 7.99], [4.13, 6.25, 0.47], [9.07, 10.03, 9.31], [5.77, 2.57, 9.65], [5.75, 7.99, 9.13], [4.88, 3.16, 4.14], [9.69, 10.42, 4.54], [8.92, 4.87, 11.84], [8.74, 1.26, 11.64], [2.22, 6.66, 11.08], [5.79, 2.7, 6.78], [5.45, 5.99, 10.29], [9.4, 6.81, 8.46], [7.72, 3.89, 4.88], [11.48, 1.52, 9.3], [5.19, 10.14, 4.3], [3.45, 1.31, 6.0], [6.96, 3.68, 2.07], [6.43, 6.61, 5.2], [1.94, 8.48, 9.19], [11.2, 11.04, 9.21], [0.92, 5.47, 8.63], [2.73, 11.14, 9.86], [8.62, 1.94, 7.13], [2.44, 1.23, 11.07], [4.48, 5.37, 5.91], [0.61, 9.91, 10.94], [2.66, 6.38, 6.99], [9.59, 5.95, 5.19], [4.74, 4.42, 8.82], [7.97, 3.15, 10.51], [8.66, 8.93, 11.31], [0.3, 6.2, 3.61], [10.55, 4.86, 7.85], [0.71, 1.06, 4.83], [8.06, 0.1, 3.86], [0.57, 3.31, 2.92], [6.35, 8.28, 3.47], [11.35, 7.82, 7.61], [4.58, 1.95, 11.55], [9.3, 10.15, 1.31], [7.82, 11.82, 9.93], [4.7, 3.5, 1.37], [10.96, 1.72, 11.5], [0.47, 9.87, 7.59], [5.75, 11.03, 10.72], [9.61, 6.9, 10.82], [7.83, 8.47, 8.03], [5.32, 8.04, 1.34], [1.4, 9.63, 5.46], [0.09, 10.8, 3.86], [7.84, 0.14, 1.58], [1.19, 4.51, 10.77], [5.58, 0.2, 0.92], [3.81, 8.36, 7.81], [3.35, 9.27, 1.43], [4.03, 11.19, 2.46], [10.46, 3.24, 5.17], [3.04, 5.26, 3.19], [1.73, 2.65, 9.32], [0.07, 7.55, 10.78], [11.07, 3.94, 0.18], [0.86, 0.96, 0.93], [2.92, 1.36, 2.97]]}}, "density": {"method": "It's an input.", "g_per_cm3": 2.31}, "pressure": {"method": "The static pressure at that density, in r²SCAN+rVV10 by our DFT code.", "known_error": "It was within 1.5 GPa of VASP's in 19 films. It depends on the quench, and isn't a prediction of a deposited film's stress.", "gpa": 1.6}, "thermal_conductivity": {"method": "Calculated by the harmonic theory of Allen and Feldman, in r²SCAN+rVV10 without spin, by our plane-wave PAW DFT code. That relaxed the cell's atoms again at its volume, to 0.003 eV/Å, and found its force constants by perturbation theory, at 500 eV and the k-point (¼, ¼, ¼). They were interpolated to 4×4×4 wavevectors. The long-ranged forces of the Born charges are left out in this cell, where the filled and empty levels at that k-point, which may be a defect's, lie within 0.5 eV, and the levels there are smeared by 0.05 eV. A mode's diffusivity sums its couplings to the others by the heat flux, and we gave that sum's delta function a Gaussian's standard deviation of 1.3 meV, which is four spacings of the lower half of the modes. The modes have Bose–Einstein statistics, and the structure is frozen at every temperature. Anharmonicity, the long free paths of sound waves, any electrons' heat and a film's interfaces are left out.", "known_error": "It failed its check, and can read far too low. For 17 films of silicon nitride, silicon and carbon at room temperature, it gave a median 0.7 of the measured value, and 0.4 to 1.0 for eight in ten. It told them apart no better than one constant does. Hydrogenated silicon came out at a third of the measured value, and a bulk diamond-like carbon at under a tenth. Three carbon films read 0.8 to 1.5 at room temperature, and 0.4 to 0.9 at 100 K.", "cautions": ["Some of these results are doubtful; see the notes after them."], "at_300_k_w_per_m_k": 0.688, "along_x_y_and_z_at_300_k_w_per_m_k": [0.833, 0.582, 0.65], "by_temperature_w_per_m_k": {"100 K": 0.379, "150 K": 0.514, "200 K": 0.598, "250 K": 0.653, "300 K": 0.688, "400 K": 0.731, "500 K": 0.753, "600 K": 0.767}, "notes_on_the_results": {"cautions": ["In this cell, halving or doubling the Gaussian changes the value at 100 K by 10%."]}}, "run_times": ["r²SCAN+rVV10 relaxation, perturbation theory and Allen–Feldman sums in our DFT code (113 atoms): 674 s on 16 vCPUs (AMD EPYC)."]}